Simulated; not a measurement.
{"formula": "ZrV2Ru3", "space_group": "P4/mmm", "property": "electric field gradients and quadrupole couplings", "method": {"name": "r²SCAN", "program": "dft", "known_error": "In our tests on 74 crystals, 83 quadrupole couplings of various elements lay typically 10% from the measured ones, and within 25% four times in five, though small ones can be far off."}, "notes": ["The gradients are for atoms at rest. Vzz is the tensor's principal value of largest size. A coupling is the size of eQVzz/h, for the isotope's tabulated quadrupole moment Q (Stone, IAEA, INDC(NDS)-0833, 2021). A site's number counts its element's sites in the structure's order."], "caution": "Some of these results are doubtful; see the notes after them.", "structure": {"cell": {"a": 2.979, "c": 9.978}, "sites": [["Zr", "1a", 0, 0, 0], ["V", "2g", 0, 0, 0.3434], ["Ru", "1d", 0.5, 0.5, 0.5], ["Ru", "2h", 0.5, 0.5, 0.2085]], "relaxed_in": "r²SCAN", "starting_structure": "a calculated one from the Alexandria database"}, "values": {"sites": {"Zr": {"Vzz_1e21_V_per_m2": -8.06, "asymmetry": 0.0, "isotope": "91Zr", "quadrupole_coupling_size_MHz": 34.3, "highest_NQR_line_MHz": 10.3}, "V": {"Vzz_1e21_V_per_m2": 1.54, "asymmetry": 0.0, "Vzz_axis": "along c", "isotope": "51V", "quadrupole_coupling_size_MHz": 1.94, "highest_NQR_line_MHz": 0.415}, "Ru1": {"Vzz_1e21_V_per_m2": -1.84, "asymmetry": 0.0, "isotope": "101Ru", "quadrupole_coupling_size_MHz": 20.4, "highest_NQR_line_MHz": 6.13}, "Ru2": {"Vzz_1e21_V_per_m2": -4.73, "asymmetry": 0.0, "isotope": "101Ru", "quadrupole_coupling_size_MHz": 52.6, "highest_NQR_line_MHz": 15.8}}}, "ground_state": {"method": "r²SCAN", "program": "dft", "energy_above_hull_meV_per_atom": 64, "magnetic_order": "none"}, "notes_on_the_results": {"notes": ["By Löwdin's projections, V's d orbitals hold 3.80 electrons, and dxy + dx²−y² − (dxz + dyz)/2 − dz² is +0.10, with z along the axis of Vzz. These counts move charge from anions to cations, so they compare only between sites with like neighbours, and to about 0.03 electron. A positive imbalance makes Vzz more positive, but uneven p orbitals, which aren't counted, often outweigh it.", "At Zr, Ru1 and Ru2, a coarser mesh of k-points may change the gradient by up to a quarter, or by 0.04 × 10²¹ V/m² where it is small."]}, "run_times": {"this_property": ["r²SCAN single point with electric field gradients (6 atoms, 4,332 k-points): 10 s on 16 vCPUs (AMD EPYC).", "r²SCAN single point with electric field gradients (6 atoms, 2,048 k-points): 19 s on 4 vCPUs (AMD EPYC).", "r²SCAN single point (6 atoms, 972 k-points): 15 s on 4 vCPUs (AMD EPYC).", "Together these used 4.9 vCPU-minutes."]}}